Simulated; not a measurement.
{"material": "amorphous Si₆₀Sr₄₀ oxynitride with 37% N", "family": "silicate, aluminate and oxynitride glasses", "design": {"Al": 0, "Mg": 0, "Sr": 40, "La": 0, "Y": 0, "Sc": 0, "Ta": 0, "Ti": 0, "nitrogen": 37}, "nominal_atomic_percent": {"Si": 25.53, "Sr": 17.02, "O": 36.19, "N": 21.26}, "method": "A learned potential (a NEP fitted to r²SCAN) cooled 16 melts of about 400 atoms from 3911 K at 7 K/ps in LAMMPS. Anions were kept from pairing in the melts, and any percentage of N in the name is of the anions. The densities and neighbours are the potential's, at 300 K, over the 16 that stayed amorphous. The mean coordination counts the anions around a cation, which lie within 2.1 Å of Si and 3.3 Å of Sr, or 0.1 Å more for nitrogen. The neighbours are counted in the same way. The rest are means over small cells, which the potential quenched faster. r²SCAN in the DFT code relaxed the atoms without spin, in a cell whose volume the potential had set, and HSE06 was run on the result. A gap lies between a cell's highest filled and lowest empty levels at Γ, so tail and defect states count. The formation energy is from the elements' crystals and O₂ and N₂ molecules, with no correction. The quench is many orders of magnitude faster than any real melt's, and the glass has no hydrogen or pores, so a deposited film may be denser or lighter. This composition may crystallise, unmix or lose nitrogen when it is really melted.", "check_against_measurements": {"summary": "This method's density was compared with 56 measurements on bulk silicate, aluminate and oxynitride glasses, of which 23 were new after the potential's last refit. It was 4% low on average and 11% low at worst, in the only glass with Ta, and a change between two glasses was off by 3.7% (root mean square). Only one glass had Ti, and every one with nitrogen also had Mg, Sr, Sc, Y or La. The number density is the same quantity over the known mean mass, so it has the same errors. No deposited film was compared, and nor was any gap, formation energy or coordination number.", "properties": {"density": {"bar": "met", "least_change_taken_as_resolved": "8%"}, "number density": {"bar": "met", "least_change_taken_as_resolved": "8%"}}}, "density_g_per_cm3": {"mean": 3.534, "standard_error": 0.006}, "atoms_per_nm3": {"mean": 68.985, "standard_error": 0.125}, "mean_coordination": {"mean": 5.157, "standard_error": 0.012}, "formation_energy_ev_per_atom": {"mean": -2.371, "standard_error": 0.018}, "r2scan_gap_ev": {"mean": 3.114, "standard_error": 0.051}, "hse06_gap_ev": {"mean": 3.96, "standard_error": 0.051}, "each_glass_density_g_per_cm3": [3.541, 3.519, 3.501, 3.559, 3.545, 3.496, 3.549, 3.566, 3.551, 3.566, 3.543, 3.544, 3.493, 3.534, 3.499, 3.542], "neighbours": {"Si": {"O": {"number": 2.043, "distance_angstrom": 1.662}, "N": {"number": 1.957, "distance_angstrom": 1.724}}, "Sr": {"O": {"number": 4.747, "distance_angstrom": 2.67}, "N": {"number": 2.146, "distance_angstrom": 2.84}}}, "small_cells": {"asked": 6, "relaxed": 6, "with_hse06": 6, "whose_relaxation_ended_early": 0, "with_crystalline_order": 0}, "run_times": ["a learned potential's quench at 7 K/ps in LAMMPS, 4 melts to a run, 4 runs (397 to 404 atoms): 2,644 to 3,862 s each on 4 vCPUs (AMD EPYC, Intel Xeon).", "a learned potential's quench of 6 small cells in LAMMPS (82 atoms): 205 s on 4 vCPUs (AMD EPYC).", "r²SCAN relaxation, 6 runs (78 to 82 atoms): 17 to 93 s each on 16 vCPUs (AMD EPYC, Intel Xeon).", "r²SCAN single point, 6 runs (78 to 82 atoms): 7 to 28 s each on 16 vCPUs (AMD EPYC, Intel Xeon).", "HSE06 single point, 6 runs (78 to 82 atoms): 12 to 22 s each on 16 vCPUs (AMD EPYC, Intel Xeon)."]}